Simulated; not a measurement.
{"series": "Permittivity and gap: perovskite BaTiO₃ with 2 M for Ba and 2 Al for Ti in 8 formula units, with its cations in a quasi-random order, stress-free", "what_changes": "M", "about": "These values are gathered from the members' own records, and the series may have further members that aren't given here. A pair of members is compared in the methods that have both. The methods disagree on it if two put it in opposite orders, each by more than any stated margin, and it's otherwise too close to tell if one is within that margin. Signs are counted likewise. A percentage is null where the mean size is within the margin. Agreement between methods doesn't show that they're right.", "quantities": [{"quantity": "1000 over the mean static permittivity", "methods_and_checks": ["DFT in VASP at 0 K, in small ordered cells, from structures that the learned potential PET-MAD proposed. Each functional has its own relaxations. A ferroelectric cell's permittivity is that of one frozen domain. So a dopant or strain that makes it more polar can lower it here, and yet raise it at room temperature, by bringing the Curie point nearer. No such permittivity has a check against measurements. Of the checks against measurements that bear on such cells, r²SCAN+rVV10 passed 2 and missed 3, as the members' records say. It missed the check of changes with doping and alloying. A doped cell is one arrangement in one shape of cell, either of which can decide the sign of a change."], "members": [{"member": "Nd", "note": "As the cell repeats, its added Nd and Al atoms form endless rows of sites under 4 Å apart. By formal charges, its ions' shifts give a polarisation in µC/cm² of 11 in r²SCAN+rVV10, 12.2 in PBEsol and 8.8 in the LDA. Its own record lists a doubt.", "r²SCAN+rVV10": 8.1, "PBEsol": 6.8, "LDA": 4.5}, {"member": "Y", "note": "As the cell repeats, its added Y and Al atoms form endless rows of sites under 4 Å apart. By formal charges, its ions' shifts give a polarisation in µC/cm² of 24.5 in r²SCAN+rVV10, 27.7 in PBEsol and 23.1 in the LDA. Its own record lists a doubt.", "r²SCAN+rVV10": 13.0, "PBEsol": 14.6, "LDA": 12.8}], "agreement": {"margin": 0.4, "all methods": {"on_each_member's_sign": {"agree": 2, "disagree": 0}, "on_each_pair's_order": {"agree": 1, "disagree": 0}}, "PBEsol against r²SCAN+rVV10": {"on_each_member's_sign": {"agree": 2, "disagree": 0}, "on_each_pair's_order": {"agree": 1, "disagree": 0}, "mean_difference": 0.15, "mean_absolute_difference_as_percent_of_the_mean_size": 13.7, "mean_absolute_difference_in_changes_between_members_as_percent_of_their_mean_size": 59.2}, "LDA against r²SCAN+rVV10": {"on_each_member's_sign": {"agree": 2, "disagree": 0}, "on_each_pair's_order": {"agree": 1, "disagree": 0}, "mean_difference": -1.9, "mean_absolute_difference_as_percent_of_the_mean_size": 18.0, "mean_absolute_difference_in_changes_between_members_as_percent_of_their_mean_size": 69.4}}}, {"quantity": "the permittivity between fields of ±1 MV/cm along the most polarisable axis", "methods_and_checks": ["DFT in VASP at 0 K, in small ordered cells, from structures that the learned potential PET-MAD proposed. Each functional has its own relaxations. Of the checks against measurements that bear on such cells, r²SCAN+rVV10 passed none and missed 1, as the members' records say. A doped cell is one arrangement in one shape of cell, either of which can decide the sign of a change."], "members": [{"member": "Nd", "note": "As the cell repeats, its added Nd and Al atoms form endless rows of sites under 4 Å apart. The field switches it in r²SCAN+rVV10 and PBEsol. Its own record lists a doubt.", "r²SCAN+rVV10": 170.0, "PBEsol": 176.0, "LDA": 161.0}, {"member": "Y", "note": "As the cell repeats, its added Y and Al atoms form endless rows of sites under 4 Å apart. Its own record lists a doubt.", "r²SCAN+rVV10": 90.5, "PBEsol": 80.4, "LDA": 90.1}], "agreement": {"margin": 4.8, "all methods": {"on_each_member's_sign": {"agree": 2, "disagree": 0}, "on_each_pair's_order": {"agree": 1, "disagree": 0}}, "PBEsol against r²SCAN+rVV10": {"on_each_member's_sign": {"agree": 2, "disagree": 0}, "on_each_pair's_order": {"agree": 1, "disagree": 0}, "mean_difference": -2.05, "mean_absolute_difference_as_percent_of_the_mean_size": 6.2, "mean_absolute_difference_in_changes_between_members_as_percent_of_their_mean_size": 20.3}, "LDA against r²SCAN+rVV10": {"on_each_member's_sign": {"agree": 2, "disagree": 0}, "on_each_pair's_order": {"agree": 1, "disagree": 0}, "mean_difference": -4.7, "mean_absolute_difference_as_percent_of_the_mean_size": 3.6, "mean_absolute_difference_in_changes_between_members_as_percent_of_their_mean_size": 10.8}}}, {"quantity": "the gap, in eV", "methods_and_checks": ["DFT in VASP at 0 K, in small ordered cells, from structures that the learned potential PET-MAD proposed. Each functional has its own relaxations, but for the hybrids and any G₀W₀, which are on the r²SCAN+rVV10 structures. Of the checks against measurements that bear on such cells, HSE06 passed 1 and missed none, as the members' records say. A doped cell is one arrangement in one shape of cell, either of which can decide the sign of a change."], "members": [{"member": "Nd", "note": "As the cell repeats, its added Nd and Al atoms form endless rows of sites under 4 Å apart. Its own record lists a doubt.", "r²SCAN+rVV10": 2.3, "PBEsol": 1.97, "LDA": 1.84, "HSE06": 3.41, "dielectric-dependent hybrid": 3.44}, {"member": "Y", "note": "As the cell repeats, its added Y and Al atoms form endless rows of sites under 4 Å apart. Its own record lists a doubt.", "r²SCAN+rVV10": 2.56, "PBEsol": 2.2, "LDA": 2.15, "HSE06": 3.72, "dielectric-dependent hybrid": 3.78}], "agreement": {"margin": 0.02, "all methods": {"on_each_member's_sign": {"agree": 2, "disagree": 0}, "on_each_pair's_order": {"agree": 1, "disagree": 0}}, "PBEsol against r²SCAN+rVV10": {"on_each_member's_sign": {"agree": 2, "disagree": 0}, "on_each_pair's_order": {"agree": 1, "disagree": 0}, "mean_difference": -0.345, "mean_absolute_difference_as_percent_of_the_mean_size": 14.2, "mean_absolute_difference_in_changes_between_members_as_percent_of_their_mean_size": 11.5}, "LDA against r²SCAN+rVV10": {"on_each_member's_sign": {"agree": 2, "disagree": 0}, "on_each_pair's_order": {"agree": 1, "disagree": 0}, "mean_difference": -0.435, "mean_absolute_difference_as_percent_of_the_mean_size": 17.9, "mean_absolute_difference_in_changes_between_members_as_percent_of_their_mean_size": 19.2}, "HSE06 against r²SCAN+rVV10": {"on_each_member's_sign": {"agree": 2, "disagree": 0}, "on_each_pair's_order": {"agree": 1, "disagree": 0}, "mean_difference": 1.14, "mean_absolute_difference_as_percent_of_the_mean_size": 46.7, "mean_absolute_difference_in_changes_between_members_as_percent_of_their_mean_size": 19.2}, "dielectric-dependent hybrid against r²SCAN+rVV10": {"on_each_member's_sign": {"agree": 2, "disagree": 0}, "on_each_pair's_order": {"agree": 1, "disagree": 0}, "mean_difference": 1.18, "mean_absolute_difference_as_percent_of_the_mean_size": 48.6, "mean_absolute_difference_in_changes_between_members_as_percent_of_their_mean_size": 30.8}}}]}